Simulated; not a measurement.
{"formula": "Mg2ZnSe2S", "space_group": "Cmc2_1", "property": "second-order optical susceptibility", "method": {"name": "r²SCAN perturbation theory to third order, for the electrons at low frequency with the ions held", "program": "The DFT code, with our own scripts for the figures over directions", "known_error": "In our tests on 17 crystals with gaps over 1.5 eV in r²SCAN, a main entry was typically 15% from the one measured with infrared light and at worst 3 times it, in NaNO₂, and small entries were far rougher."}, "notes": ["The response has local fields but no excitons, and keeps r²SCAN's own gap, which is about 3.1 eV on its k-mesh, though a mesh can miss the band edges.", "d is half of χ⁽²⁾, in Voigt's notation with x, y and z along a, b and c. Symmetry, and Kleinman's at low frequency, gives the entries that aren't listed, and all change sign in the inverted crystal.", "A powder's d is Kurtz and Perry's root mean square over orientations, which ignores phase matching. The largest d is a size, without its sign.", "The remaining notes are on the crystal's structure and ground state.", "The gap in r²SCAN is typically 20 to 30% too narrow, by our tests."], "structure": {"cell": {"a": 12.335, "b": 7.063, "c": 6.575}, "sites": [["Mg", "8b", 0.1598, 0.1744, 0], ["Zn", "4a", 0, 0.3483, 0.4813], ["Se", "8b", 0.1596, 0.1752, 0.6086], ["S", "4a", 0, 0.3472, 0.1233]], "relaxed_in": "r²SCAN", "starting_structure": "a calculated one from the Alexandria database"}, "values": {"powder_d_pm_per_V": 2.37, "largest_d_with_pump_and_harmonic_polarised_alike_pm_per_V": 4.31, "light_polarised_for_that_d": "along c", "d_pm_per_V": {"d33": -4.31, "d32": 2.25, "d31": 2.13}, "refractive_indices_for_light_polarised": {"along a": 2.148, "along b": 2.138, "along c": 2.164}, "miller_ratio_pm_per_V": 0.05}, "ground_state": {"method": "r²SCAN", "program": "dft", "energy_above_hull_meV_per_atom": 30, "magnetic_order": "none"}, "notes_on_the_results": {"notes": ["Miller's ratio is the powder's d over the cube of the mean linear susceptibility. The run bounds its own numerical error at 0.01 pm/V in an entry of d."]}, "run_times": {"this_property": ["r²SCAN DFPT Raman tensors and χ⁽²⁾ with their ground state (12 atoms, 3×3×3 k-mesh, 5×5×5 k-mesh for the density and further k-points of its own for the field's response): 3.7 min on 16 vCPUs (AMD EPYC)."]}}